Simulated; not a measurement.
{"formula": "NaEuGeO4", "space_group": "Pnma", "property": "infrared spectrum", "method": {"name": "r²SCAN, from the harmonic vibrations at Γ and the Born charges, with those charges from Berry phases, and with the electronic permittivity in HSE06", "program": "dft", "known_error": "In our tests of r²SCAN on 200 measured infrared and Raman lines of 41 crystals, half of the frequencies were within 1.6% and nine in ten within 7%, soft ones worst, but no intensity was compared with a measurement; none of those tests was on a magnet."}, "notes": ["In our tests HSE06's electronic permittivity was 5% below the measured one in MnO, but 20 and 51% above it in two compounds of Eu.", "By symmetry, the optical modes are 11Ag + 7B1g + 11B2g + 7B3g, seen in Raman spectra alone; 13B1u + 9B2u + 13B3u, seen in infrared spectra alone; and 10Au, seen in neither.", "Only a few kinds of bond are examined in naming a mode's motion, so it may also stretch others.", "The lines are at their harmonic, transverse frequencies. Stability away from Γ wasn't calculated. Intensities are areas, averaged over directions and for a mole of the formula as it's written. A relative one has the largest as 100, and is null where symmetry forbids the line. Brackets give the direction of the field that is absorbed. Only the main shares of the kinetic energy are given.", "The remaining notes are on the crystal's structure and ground state.", "r²SCAN puts Eu's filled 4f levels too high, which narrows the gap of a compound of divalent Eu or closes it, and its volume can be 5% too small. It also binds trivalent Eu too weakly, by about 0.6 eV for each Eu atom beyond its usual error, in our test against measurement.", "Beside the open 4f shell of trivalent Ce, Eu or Yb, the gap in r²SCAN usually opens at the 4f levels, and was 4 to 8 times too narrow in our tests on five oxides.", "r²SCAN can choose the wrong magnetic order, or give one to a crystal that really has none."], "caution": "Some of these results are doubtful; see the notes after them.", "structure": {"cell": {"a": 11.533, "b": 6.612, "c": 5.262}, "sites": [["Na", "4a", 0, 0, 0], ["Eu", "4c", 0.2222, 0.25, 0.4916], ["Ge", "4c", 0.4064, 0.25, 0.9383], ["O", "4c", 0.0475, 0.25, 0.6837], ["O", "4c", 0.3953, 0.25, 0.2671], ["O", "8d", 0.1677, 0.5454, 0.2889]], "relaxed_in": "r²SCAN", "starting_structure": "a calculated one from the Materials Project"}, "values": {"infrared_active_lines": 35, "strongest_line_cm-1": 626, "its_intensity_km_per_mol": 741, "total_intensity_km_per_mol": 4493, "highest_polar_longitudinal_frequency_cm-1": 831, "lines": [{"frequency_cm-1": 64, "symmetry": "B3g", "relative_intensity": null, "raman_active": true, "kinetic_energy": "Eu 74%, Ge 15%"}, {"frequency_cm-1": 68, "symmetry": "Ag", "relative_intensity": null, "raman_active": true, "kinetic_energy": "Eu 72%"}, {"frequency_cm-1": 80, "symmetry": "Au", "relative_intensity": null, "raman_active": false, "kinetic_energy": "Eu 31%, Ge 27%, Na 25%"}, {"frequency_cm-1": 103, "symmetry": "Ag", "relative_intensity": null, "raman_active": true, "kinetic_energy": "Eu 64%, Ge 23%"}, {"frequency_cm-1": 104, "symmetry": "B2g", "relative_intensity": null, "raman_active": true, "kinetic_energy": "Eu 75%, Ge 16%"}, {"frequency_cm-1": 108, "symmetry": "B3u (∥ a)", "relative_intensity": 0, "raman_active": false, "kinetic_energy": "Ge 46%, O 25%, Na 17%", "motion": "shifts GeO₄ groups"}, {"frequency_cm-1": 110, "symmetry": "B1g", "relative_intensity": null, "raman_active": true, "kinetic_energy": "Eu 53%, Ge 36%"}, {"frequency_cm-1": 119, "symmetry": "B2u (∥ b)", "relative_intensity": 4, "raman_active": false, "kinetic_energy": "Na 58%, Eu 26%"}, {"frequency_cm-1": 119, "symmetry": "B1u (∥ c)", "relative_intensity": 0, "raman_active": false, "kinetic_energy": "Eu 81%"}, {"frequency_cm-1": 121, "symmetry": "B2g", "relative_intensity": null, "raman_active": true, "kinetic_energy": "Eu 56%, O 24%, Ge 20%"}, {"frequency_cm-1": 125, "symmetry": "B3u (∥ a)", "relative_intensity": 0, "raman_active": false, "kinetic_energy": "Eu 81%"}, {"frequency_cm-1": 125, "symmetry": "Au", "relative_intensity": null, "raman_active": false, "kinetic_energy": "O 38%, Na 25%, Ge 21%"}, {"frequency_cm-1": 136, "symmetry": "Au", "relative_intensity": null, "raman_active": false, "kinetic_energy": "Na 59%, Eu 29%"}, {"frequency_cm-1": 144, "symmetry": "B1u (∥ c)", "relative_intensity": 5, "raman_active": false, "kinetic_energy": "Eu 43%, Ge 27%, Na 16%"}, {"frequency_cm-1": 145, "symmetry": "B2u (∥ b)", "relative_intensity": 11, "raman_active": false, "kinetic_energy": "Na 38%, Ge 22%, O 20%"}, {"frequency_cm-1": 151, "symmetry": "B3g", "relative_intensity": null, "raman_active": true, "kinetic_energy": "O 53%, Ge 38%", "motion": "shifts GeO₄ groups"}, {"frequency_cm-1": 151, "symmetry": "B1g", "relative_intensity": null, "raman_active": true, "kinetic_energy": "O 71%, Ge 17%", "motion": "turns GeO₄ groups"}, {"frequency_cm-1": 164, "symmetry": "B3g", "relative_intensity": null, "raman_active": true, "kinetic_energy": "O 77%", "motion": "turns GeO₄ groups"}, {"frequency_cm-1": 165, "symmetry": "Ag", "relative_intensity": null, "raman_active": true, "kinetic_energy": "Ge 40%, O 36%, Eu 24%", "motion": "shifts GeO₄ groups"}, {"frequency_cm-1": 170, "symmetry": "B1g", "relative_intensity": null, "raman_active": true, "kinetic_energy": "O 59%, Eu 27%"}, {"frequency_cm-1": 170, "symmetry": "B1u (∥ c)", "relative_intensity": 0, "raman_active": false, "kinetic_energy": "Na 87%"}, {"frequency_cm-1": 172, "symmetry": "B3u (∥ a)", "relative_intensity": 8, "raman_active": false, "kinetic_energy": "Na 85%"}, {"frequency_cm-1": 177, "symmetry": "B2g", "relative_intensity": null, "raman_active": true, "kinetic_energy": "Ge 45%, O 32%, Eu 22%", "motion": "shifts GeO₄ groups"}, {"frequency_cm-1": 186, "symmetry": "B1u (∥ c)", "relative_intensity": 0, "raman_active": false, "kinetic_energy": "Ge 56%, O 20%, Na 17%", "motion": "shifts GeO₄ groups"}, {"frequency_cm-1": 188, "symmetry": "B2u (∥ b)", "relative_intensity": 0, "raman_active": false, "kinetic_energy": "Na 88%"}, {"frequency_cm-1": 194, "symmetry": "Au", "relative_intensity": null, "raman_active": false, "kinetic_energy": "Na 80%"}, {"frequency_cm-1": 200, "symmetry": "Ag", "relative_intensity": null, "raman_active": true, "kinetic_energy": "Ge 42%, Eu 34%, O 24%", "motion": "shifts GeO₄ groups"}, {"frequency_cm-1": 201, "symmetry": "B2u (∥ b)", "relative_intensity": 0, "raman_active": false, "kinetic_energy": "O 75%, Na 24%", "motion": "turns GeO₄ groups"}, {"frequency_cm-1": 203, "symmetry": "Au", "relative_intensity": null, "raman_active": false, "kinetic_energy": "O 66%, Na 33%", "motion": "turns GeO₄ groups"}, {"frequency_cm-1": 214, "symmetry": "B2g", "relative_intensity": null, "raman_active": true, "kinetic_energy": "Ge 51%, Eu 32%, O 18%"}, {"frequency_cm-1": 224, "symmetry": "B1u (∥ c)", "relative_intensity": 13, "raman_active": false, "kinetic_energy": "Na 66%, O 21%"}, {"frequency_cm-1": 225, "symmetry": "B3u (∥ a)", "relative_intensity": 16, "raman_active": false, "kinetic_energy": "Eu 46%, Ge 22%, O 21%"}, {"frequency_cm-1": 233, "symmetry": "B3u (∥ a)", "relative_intensity": 2, "raman_active": false, "kinetic_energy": "Na 75%"}, {"frequency_cm-1": 241, "symmetry": "B3g", "relative_intensity": null, "raman_active": true, "kinetic_energy": "O 98%"}, {"frequency_cm-1": 246, "symmetry": "B2u (∥ b)", "relative_intensity": 8, "raman_active": false, "kinetic_energy": "Na 79%, O 16%"}, {"frequency_cm-1": 249, "symmetry": "B1g", "relative_intensity": null, "raman_active": true, "kinetic_energy": "O 98%", "motion": "turns GeO₄ groups"}, {"frequency_cm-1": 249, "symmetry": "Au", "relative_intensity": null, "raman_active": false, "kinetic_energy": "Na 70%, O 24%"}, {"frequency_cm-1": 264, "symmetry": "B3u (∥ a)", "relative_intensity": 6, "raman_active": false, "kinetic_energy": "Na 85%"}, {"frequency_cm-1": 267, "symmetry": "Au", "relative_intensity": null, "raman_active": false, "kinetic_energy": "O 88%", "motion": "turns GeO₄ groups"}, {"frequency_cm-1": 270, "symmetry": "B1u (∥ c)", "relative_intensity": 11, "raman_active": false, "kinetic_energy": "Na 85%"}, {"frequency_cm-1": 272, "symmetry": "Ag", "relative_intensity": null, "raman_active": true, "kinetic_energy": "O 92%", "motion": "turns GeO₄ groups"}, {"frequency_cm-1": 274, "symmetry": "B2g", "relative_intensity": null, "raman_active": true, "kinetic_energy": "O 90%", "motion": "turns GeO₄ groups"}, {"frequency_cm-1": 278, "symmetry": "B2u (∥ b)", "relative_intensity": 9, "raman_active": false, "kinetic_energy": "O 92%", "motion": "turns GeO₄ groups"}, {"frequency_cm-1": 285, "symmetry": "B1u (∥ c)", "relative_intensity": 6, "raman_active": false, "kinetic_energy": "O 72%", "motion": "turns GeO₄ groups"}, {"frequency_cm-1": 290, "symmetry": "B3u (∥ a)", "relative_intensity": 22, "raman_active": false, "kinetic_energy": "O 87%", "motion": "turns GeO₄ groups"}, {"frequency_cm-1": 307, "symmetry": "B1g", "relative_intensity": null, "raman_active": true, "kinetic_energy": "O 97%", "motion": "bends GeO₄ groups"}, {"frequency_cm-1": 311, "symmetry": "B2u (∥ b)", "relative_intensity": 33, "raman_active": false, "kinetic_energy": "O 70%, Ge 28%", "motion": "bends GeO₄ groups"}, {"frequency_cm-1": 316, "symmetry": "Au", "relative_intensity": null, "raman_active": false, "kinetic_energy": "O 69%, Ge 23%", "motion": "bends GeO₄ groups"}, {"frequency_cm-1": 332, "symmetry": "Au", "relative_intensity": null, "raman_active": false, "kinetic_energy": "O 97%", "motion": "bends GeO₄ groups"}, {"frequency_cm-1": 334, "symmetry": "B3g", "relative_intensity": null, "raman_active": true, "kinetic_energy": "O 94%", "motion": "stretches Eu–O"}, {"frequency_cm-1": 349, "symmetry": "B2u (∥ b)", "relative_intensity": 49, "raman_active": false, "kinetic_energy": "O 97%", "motion": "bends GeO₄ groups"}, {"frequency_cm-1": 351, "symmetry": "Ag", "relative_intensity": null, "raman_active": true, "kinetic_energy": "O 96%", "motion": "bends GeO₄ groups"}, {"frequency_cm-1": 356, "symmetry": "B3u (∥ a)", "relative_intensity": 43, "raman_active": false, "kinetic_energy": "O 82%, Ge 16%", "motion": "bends GeO₄ groups"}, {"frequency_cm-1": 360, "symmetry": "B2g", "relative_intensity": null, "raman_active": true, "kinetic_energy": "O 98%", "motion": "bends GeO₄ groups"}, {"frequency_cm-1": 385, "symmetry": "B1u (∥ c)", "relative_intensity": 19, "raman_active": false, "kinetic_energy": "O 90%", "motion": "bends GeO₄ groups"}, {"frequency_cm-1": 391, "symmetry": "B3g", "relative_intensity": null, "raman_active": true, "kinetic_energy": "O 81%, Ge 19%", "motion": "bends GeO₄ groups"}, {"frequency_cm-1": 396, "symmetry": "B1g", "relative_intensity": null, "raman_active": true, "kinetic_energy": "O 82%", "motion": "bends GeO₄ groups"}, {"frequency_cm-1": 405, "symmetry": "B1u (∥ c)", "relative_intensity": 1, "raman_active": false, "kinetic_energy": "O 90%", "motion": "bends GeO₄ groups"}, {"frequency_cm-1": 408, "symmetry": "Ag", "relative_intensity": null, "raman_active": true, "kinetic_energy": "O 81%, Ge 18%", "motion": "bends GeO₄ groups"}, {"frequency_cm-1": 413, "symmetry": "B3u (∥ a)", "relative_intensity": 0, "raman_active": false, "kinetic_energy": "O 80%, Ge 16%", "motion": "bends GeO₄ groups"}, {"frequency_cm-1": 431, "symmetry": "B2g", "relative_intensity": null, "raman_active": true, "kinetic_energy": "O 78%, Ge 16%", "motion": "bends GeO₄ groups"}, {"frequency_cm-1": 432, "symmetry": "B1u (∥ c)", "relative_intensity": 48, "raman_active": false, "kinetic_energy": "O 78%, Ge 21%", "motion": "bends GeO₄ groups"}, {"frequency_cm-1": 436, "symmetry": "Ag", "relative_intensity": null, "raman_active": true, "kinetic_energy": "O 80%, Ge 19%", "motion": "bends GeO₄ groups"}, {"frequency_cm-1": 467, "symmetry": "B3u (∥ a)", "relative_intensity": 18, "raman_active": false, "kinetic_energy": "O 83%, Ge 16%", "motion": "bends GeO₄ groups"}, {"frequency_cm-1": 492, "symmetry": "B2g", "relative_intensity": null, "raman_active": true, "kinetic_energy": "O 84%", "motion": "bends GeO₄ groups"}, {"frequency_cm-1": 626, "symmetry": "B3g", "relative_intensity": null, "raman_active": true, "kinetic_energy": "O 85%, Ge 15%", "motion": "stretches Ge–O antisymmetrically"}, {"frequency_cm-1": 626, "symmetry": "B2u (∥ b)", "relative_intensity": 100, "raman_active": false, "kinetic_energy": "O 85%", "motion": "stretches Ge–O antisymmetrically"}, {"frequency_cm-1": 644, "symmetry": "Au", "relative_intensity": null, "raman_active": false, "kinetic_energy": "O 84%, Ge 16%", "motion": "stretches Ge–O antisymmetrically"}, {"frequency_cm-1": 644, "symmetry": "B1g", "relative_intensity": null, "raman_active": true, "kinetic_energy": "O 83%, Ge 17%", "motion": "stretches Ge–O antisymmetrically"}, {"frequency_cm-1": 680, "symmetry": "Ag", "relative_intensity": null, "raman_active": true, "kinetic_energy": "O 84%, Ge 16%", "motion": "stretches Ge–O antisymmetrically"}, {"frequency_cm-1": 688, "symmetry": "B2g", "relative_intensity": null, "raman_active": true, "kinetic_energy": "O 83%, Ge 17%", "motion": "stretches Ge–O antisymmetrically"}, {"frequency_cm-1": 715, "symmetry": "B3u (∥ a)", "relative_intensity": 83, "raman_active": false, "kinetic_energy": "O 87%", "motion": "stretches Ge–O antisymmetrically"}, {"frequency_cm-1": 715, "symmetry": "B1u (∥ c)", "relative_intensity": 32, "raman_active": false, "kinetic_energy": "O 85%", "motion": "stretches Ge–O antisymmetrically"}, {"frequency_cm-1": 740, "symmetry": "Ag", "relative_intensity": null, "raman_active": true, "kinetic_energy": "O 82%, Ge 18%", "motion": "stretches Ge–O antisymmetrically"}, {"frequency_cm-1": 747, "symmetry": "B3u (∥ a)", "relative_intensity": 18, "raman_active": false, "kinetic_energy": "O 82%, Ge 18%", "motion": "stretches Ge–O antisymmetrically"}, {"frequency_cm-1": 755, "symmetry": "B1u (∥ c)", "relative_intensity": 28, "raman_active": false, "kinetic_energy": "O 96%", "motion": "stretches Ge–O"}, {"frequency_cm-1": 758, "symmetry": "B2g", "relative_intensity": null, "raman_active": true, "kinetic_energy": "O 87%", "motion": "stretches Ge–O"}, {"frequency_cm-1": 760, "symmetry": "B3u (∥ a)", "relative_intensity": 6, "raman_active": false, "kinetic_energy": "O 98%", "motion": "stretches Ge–O"}, {"frequency_cm-1": 764, "symmetry": "Ag", "relative_intensity": null, "raman_active": true, "kinetic_energy": "O 99%", "motion": "stretches Ge–O symmetrically"}, {"frequency_cm-1": 769, "symmetry": "B2g", "relative_intensity": null, "raman_active": true, "kinetic_energy": "O 95%", "motion": "stretches Ge–O"}, {"frequency_cm-1": 808, "symmetry": "B1u (∥ c)", "relative_intensity": 5, "raman_active": false, "kinetic_energy": "O 82%, Ge 17%", "motion": "stretches Ge–O antisymmetrically"}]}, "ground_state": {"method": "r²SCAN", "program": "dft", "energy_above_hull_meV_per_atom": 0, "magnetic_order": "ferromagnetic"}, "notes_on_the_results": {"notes": ["The second strongest line, at 715 cm⁻¹, is 83% as strong as the strongest, so a small error could make them change places.", "The Born charges, as means over directions and each element's atoms, are 1.07 for Na, 3.86 for Eu, 3.35 for Ge and −2.07 for O. A line's dipole needn't follow from the mean Born charges, since their principal values run from −3.32 to −1.26 for O.", "The remaining notes are on the crystal's structure and ground state.", "Its Eu has a moment of about 6 μB, which marks it as trivalent, or nearly so. The real trivalent ion has no moment in its ground state, since its orbital moment, which is left out here, cancels its spin. r²SCAN also puts its one empty majority-spin 4f level at or just above the Fermi level, which closes any real gap or makes it far too narrow."]}, "run_times": {"this_property": ["r²SCAN finite-difference Γ-point phonons with their ground state (28 atoms, 108 k-points, spin-polarised): 18 min on 16 vCPUs (AMD EPYC).", "r²SCAN single point with Berry-phase polarisation, 26 runs (28 atoms, 168 k-points, spin-polarised): 21 s to 8.3 min each on 16 vCPUs, summing to 43 min.", "HSE06 single point (28 atoms, 24 k-points, spin-polarised): 66 s on 16 vCPUs (AMD EPYC).", "HSE06 DFPT permittivity and Born charges with their ground state (28 atoms, 24 k-points, further k-points of its own for the field's response, spin-polarised): 15 min on 32 vCPUs (Intel Xeon).", "Together these used 24 vCPU-hours."]}}